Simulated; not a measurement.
{"formula": "Sc3ZrCo", "space_group": "C2/m", "property": "electric field gradients and quadrupole couplings", "method": {"name": "r²SCAN", "program": "dft", "known_error": "In our tests on 74 crystals, none a known magnet or with a U, 83 quadrupole couplings lay typically 10% from the measured ones, but small ones can be far off, and in four salts with nearly degenerate d orbitals Fe's Mössbauer splittings were mostly 1.6 to 3 times too large."}, "notes": ["The gradients are for atoms at rest. Vzz is the tensor's principal value of largest size. A coupling is the size of eQVzz/h, for the isotope's tabulated quadrupole moment Q (Stone, IAEA, INDC(NDS)-0833, 2021). A site's number counts its element's sites in the structure's order.", "The gradients are those of the magnetic state, whose order, uneven filling of the orbitals or slight distortion can give a site a gradient or an asymmetry that the structure's symmetry forbids. Where it makes a site's atoms differ, the largest is given. An NQR line leaves out the hyperfine field of that order, which would split it.", "The remaining notes are on the crystal's structure and ground state.", "r²SCAN puts the magnetic metals Cr, Fe and Co too low in energy beside many of their compounds, so one that has been made can seem unstable, most of all where that element is among its competing phases.", "r²SCAN can give a metal moments that are too large, or that the real one lacks, and can choose the wrong order."], "caution": "Some of these results are doubtful; see the notes after them.", "structure": {"cell": {"a": 17.247, "b": 3.245, "c": 7.628, "beta": 103.31}, "sites": [["Sc", "4i", 0.0035, 0, 0.1974], ["Sc", "4i", 0.1788, 0, 0.8848], ["Sc", "4i", 0.1952, 0, 0.311], ["Zr", "4i", 0.4084, 0, 0.4517], ["Co", "4i", 0.3987, 0, 0.9414]], "relaxed_in": "r²SCAN", "starting_structure": "a calculated one from the Alexandria database"}, "values": {"sites": {"Sc1": {"Vzz_1e21_V_per_m2": 0.6, "asymmetry": 0.13, "Vzz_axis": "at 89° to its shortest bond (to Co)", "isotope": "45Sc", "quadrupole_coupling_size_MHz": 3.2, "highest_NQR_line_MHz": 0.686}, "Sc2": {"Vzz_1e21_V_per_m2": 2.17, "asymmetry": 0.02, "Vzz_axis": "at 85° to its shortest bond (to Co)", "isotope": "45Sc", "quadrupole_coupling_size_MHz": 11.5, "highest_NQR_line_MHz": 2.47}, "Sc3": {"Vzz_1e21_V_per_m2": -1.47, "asymmetry": 0.37, "Vzz_axis": "at 39° to its shortest bond (to Co)", "isotope": "45Sc", "quadrupole_coupling_size_MHz": 7.81, "highest_NQR_line_MHz": 1.65}, "Zr": {"Vzz_1e21_V_per_m2": 2.5, "asymmetry": 0.42, "isotope": "91Zr", "quadrupole_coupling_size_MHz": 10.6, "highest_NQR_line_MHz": 3.08}, "Co": {"Vzz_1e21_V_per_m2": -1.2, "asymmetry": 0.6, "isotope": "59Co", "quadrupole_coupling_size_MHz": 12.2, "highest_NQR_line_MHz": 2.51}}}, "ground_state": {"method": "r²SCAN", "program": "dft", "energy_above_hull_meV_per_atom": 61, "magnetic_order": "ferrimagnetic"}, "notes_on_the_results": {"notes": ["At Zr and Co, a coarser mesh of k-points may change the gradient by up to a quarter, or by 0.04 × 10²¹ V/m² where it is small."]}, "run_times": {"this_property": ["r²SCAN single point with electric field gradients, 2 runs (10 atoms, spin-polarised): 1.8 min (1,125 k-points) and 2.4 min (2,250 k-points) on 16 vCPUs (AMD EPYC)."]}}